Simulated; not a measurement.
{"material": "amorphous Si₅₆Al₃₅Zr₉ oxynitride with 34% N", "nominal_atomic_percent": {"Al": 13.67, "N": 20.72, "O": 40.22, "Si": 21.88, "Zr": 3.52}, "how_its_cells_were_made": "The learned potential PET-MAD-S 1.6 cooled 6 melts of about 99 atoms (starting temperature 3800 to 4100 K) at 84 to 90 K/ps, with its pressure corrected to DFT's, to 45% of their starting temperature, and then to 300 K in a few ps. VASP, in r²SCAN+rVV10 without spin, then relaxed each glass's atoms and volume at 0 K. Springs kept the hot anions from pairing. So fast a quench leaves more disorder than a real glass has, and the composition may really crystallise or unmix.", "cell": "Number 4 of 6. One cell's values scatter about the glass's.", "atoms_in_the_cell": {"Al": 14, "N": 20, "O": 41, "Si": 22, "Zr": 3}, "structure": {"method": "A learned potential's quench, last relaxed in r²SCAN+rVV10 by our DFT code.", "cubic_cell_side_angstrom": 10.566, "positions_angstrom": {"Al": [[2.56, 9.98, 6.92], [6.1, 9.04, 0.62], [10.17, 8.28, 7.32], [0.32, 0.82, 2.32], [1.36, 10.23, 9.67], [2.26, 5.35, 9.23], [4.48, 4.18, 4.0], [6.23, 6.99, 3.57], [5.28, 1.65, 0.56], [8.62, 3.02, 6.24], [7.47, 7.88, 8.61], [4.79, 9.47, 5.42], [1.31, 3.91, 3.01], [3.47, 2.95, 9.19]], "N": [[7.38, 2.54, 0.19], [6.65, 7.89, 2.05], [2.91, 9.13, 5.15], [2.74, 4.02, 0.01], [4.28, 0.67, 1.86], [7.9, 3.62, 7.92], [4.61, 1.54, 9.37], [0.33, 0.69, 4.25], [10.13, 6.87, 6.17], [9.37, 7.11, 0.81], [1.19, 3.29, 4.72], [3.67, 4.3, 5.65], [2.85, 0.95, 4.12], [5.66, 0.12, 4.36], [8.96, 8.94, 8.94], [7.58, 6.77, 4.89], [5.85, 5.65, 6.97], [1.77, 1.08, 6.57], [9.48, 9.91, 6.59], [5.14, 3.53, 1.1]], "O": [[1.64, 9.99, 2.46], [2.45, 6.94, 9.86], [0.89, 2.45, 2.05], [3.66, 4.57, 8.3], [3.07, 4.15, 2.73], [1.36, 4.98, 6.96], [3.85, 6.16, 1.29], [7.44, 5.29, 1.17], [6.68, 8.27, 7.16], [6.78, 0.15, 0.77], [1.38, 7.14, 1.81], [3.35, 8.79, 1.02], [9.11, 4.63, 5.63], [10.47, 7.06, 8.71], [8.05, 6.19, 8.26], [1.32, 8.73, 7.26], [8.41, 10.13, 4.14], [7.8, 1.8, 5.39], [2.81, 10.13, 8.74], [7.44, 1.62, 2.82], [0.44, 8.9, 4.53], [0.35, 4.81, 1.74], [8.08, 0.99, 8.53], [5.34, 7.8, 5.05], [4.47, 10.16, 7.09], [5.42, 5.49, 3.5], [6.21, 4.75, 9.56], [0.11, 0.5, 8.66], [1.74, 2.45, 8.85], [0.61, 8.94, 10.46], [9.44, 0.71, 1.34], [10.17, 2.66, 7.09], [1.71, 5.77, 4.46], [9.76, 6.33, 3.42], [9.71, 2.67, 9.76], [5.04, 2.58, 3.79], [1.93, 0.64, 0.42], [0.55, 4.84, 9.39], [5.27, 9.47, 9.66], [6.94, 7.63, 10.23], [3.35, 6.74, 6.81]], "Si": [[1.6, 1.7, 4.99], [6.44, 7.08, 6.09], [7.25, 0.78, 4.24], [2.93, 10.35, 1.42], [10.0, 7.97, 10.01], [6.91, 4.99, 8.14], [0.79, 1.78, 7.71], [7.61, 6.93, 1.04], [4.45, 10.52, 8.76], [9.81, 10.07, 4.95], [3.76, 4.51, 1.27], [9.13, 6.18, 4.95], [8.21, 2.49, 9.2], [10.49, 6.4, 1.96], [9.15, 10.43, 8.13], [2.0, 4.52, 5.52], [4.46, 1.12, 3.56], [1.81, 10.01, 4.14], [2.72, 7.27, 0.84], [4.17, 5.33, 6.89], [6.57, 4.1, 0.47], [7.9, 1.21, 1.33]], "Zr": [[10.02, 5.25, 7.68], [1.77, 7.37, 5.7], [0.76, 3.28, 0.14]]}}, "density": {"method": "The volume that VASP's r²SCAN+rVV10 gave after the learned potential's quench.", "known_error": "It was 4% from the measured density (root mean square) in 45 oxide glasses and dense films.", "g_per_cm3": 3.1}, "thermal_conductivity": {"method": "Calculated by the harmonic theory of Allen and Feldman, in r²SCAN+rVV10 without spin, by our plane-wave PAW DFT code. That relaxed the cell's atoms again at its volume, to 0.003 eV/Å, and found its force constants by perturbation theory, at 500 eV and Γ. They were interpolated to 4×4×4 wavevectors, with the long-ranged forces of the Born charges. A mode's diffusivity sums its couplings to the others by the heat flux, and we gave that sum's delta function a Gaussian's standard deviation of 1.6 meV, which is four spacings of the lower half of the modes. The modes have Bose–Einstein statistics, and the structure is frozen at every temperature. Anharmonicity, the long free paths of sound waves, any electrons' heat and a film's interfaces are left out.", "known_error": "It usually reads low, and it failed its check on films. For about 55 bulk oxide glasses at room temperature, it gave a median 0.8 of the measured value, and 0.65 to 1.1 for eight in ten. About a quarter of those were measured as diffusivities, which we multiplied by our own heat capacities. For 19 oxide and nitride films the median was 0.8 too, but that range was 0.5 to 1.6, and it predicted the changes between one laboratory's films no better than assuming none. In–Zn and In–Ga–Zn oxides read 0.45 to 0.75, and no oxide of Hf or Zr could be checked. Other temperatures are nearly unchecked, and the cold values can be much lower still, as Si₃N₄'s was at 100 K.", "at_300_k_w_per_m_k": 1.14, "along_x_y_and_z_at_300_k_w_per_m_k": [1.08, 1.15, 1.2], "by_temperature_w_per_m_k": {"100 K": 0.456, "150 K": 0.709, "200 K": 0.898, "250 K": 1.04, "300 K": 1.14, "400 K": 1.29, "500 K": 1.37, "600 K": 1.42}}, "dielectric_response": {"method": "Perturbation theory in r²SCAN+rVV10 by our DFT code, on a shifted 2×2×2 mesh, with the ions' part from the harmonic modes at Γ. One soft mode can dominate that part in a cell.", "known_error": "These weren't themselves checked against measurements. In 356 oxide cells both constants were a median 2% above those of a method in VASP, whose static constant erred by about 25% against measured oxides. That one was 1.6 to 1.8 times too high for five of nine films with much La or Zr, and only 0.4 to 0.6 of the four highest measured constants, those of Nb₂O₅, SrTa₂O₆, LaLuO₃ and a bismuth borate.", "electronic_dielectric_constant": 3.2, "static_dielectric_constant": 8.35, "mean_born_charges_e": {"Al": 2.78, "N": -2.24, "O": -1.94, "Si": 3.26, "Zr": 4.61}}, "run_times": ["r²SCAN+rVV10 relaxation, perturbation theory with a field and Allen–Feldman sums in our DFT code (100 atoms): 387 s on 16 vCPUs (AMD EPYC)."]}